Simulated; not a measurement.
{"formula": "Fr2KGa9", "space_group": "I-4m2", "property": "electric field gradients and quadrupole couplings", "method": {"name": "r²SCAN", "program": "dft", "known_error": "In our tests on 74 crystals, 83 quadrupole couplings of various elements lay typically 10% from the measured ones, and within 25% four times in five, though small ones can be far off."}, "notes": ["The gradients are for atoms at rest. Vzz is the tensor's principal value of largest size. A coupling is the size of eQVzz/h, for the isotope's tabulated quadrupole moment Q (Stone, IAEA, INDC(NDS)-0833, 2021). A site's number counts its element's sites in the structure's order.", "We haven't compared a gradient at Fr with measurement, so the known error doesn't cover it.", "The values leave out spin–orbit coupling.", "The remaining notes are on the crystal's structure and ground state.", "Nearly all the compounds of Fr from which the hull is built are copies of like elements' compounds, so a missing competing phase is likelier than usual."], "caution": "The crystal's structure or ground state is in some doubt; see the notes after the results.", "values": {"sites": {"Fr": {"Vzz_1e21_V_per_m2": -16.8, "asymmetry": 0.24}, "K": {"Vzz_1e21_V_per_m2": -1.48, "asymmetry": 0.0, "isotope": "39K", "quadrupole_coupling_size_MHz": 2.15, "highest_NQR_line_MHz": 1.08}, "Ga1": {"Vzz_1e21_V_per_m2": -1.28, "asymmetry": 0.0, "Vzz_axis": "along c", "isotope": "69Ga", "quadrupole_coupling_size_MHz": 5.28, "highest_NQR_line_MHz": 2.64}, "Ga2": {"Vzz_1e21_V_per_m2": 9.69, "asymmetry": 0.31, "Vzz_axis": "at right angles to c", "isotope": "69Ga", "quadrupole_coupling_size_MHz": 40.1, "highest_NQR_line_MHz": 20.4}, "Ga3": {"Vzz_1e21_V_per_m2": -4.34, "asymmetry": 0.75, "Vzz_axis": "at 16° to its shortest bond (to Ga)", "isotope": "69Ga", "quadrupole_coupling_size_MHz": 17.9, "highest_NQR_line_MHz": 9.77}}}, "structure": {"cell": {"a": 6.422, "c": 15.047}, "sites": [["Fr", "4e", 0, 0, 0.1248], ["K", "2c", 0, 0.5, 0.25], ["Ga", "2d", 0, 0.5, 0.75], ["Ga", "8i", 0.1917, 0, 0.3604], ["Ga", "8i", 0.2914, 0, 0.5262]], "relaxed_in": "r²SCAN", "starting_structure": "a guess, made by putting other elements into another crystal's structure, with its cell estimated from like compounds, by learned potentials and a fit to DFT's volumes"}, "ground_state": {"method": "r²SCAN", "program": "dft", "energy_above_hull_meV_per_atom": 0, "magnetic_order": "none"}, "notes_on_the_results": {"notes": ["By Löwdin's projections, Ga1's p orbital along the axis of Vzz holds 0.77 electrons, and the two across it 0.79 each on average; Ga2's p orbital along the axis of Vzz holds 0.63 electrons, and the two across it 0.78 each on average; Ga3's p orbital along the axis of Vzz holds 0.78 electrons, and the two across it 0.67 each on average. These counts move charge from anions to cations, so they compare only between sites with like neighbours, and to about 0.03 electron. In our tests an imbalance of under 0.2 electron followed the gradient poorly.", "The remaining notes are on the crystal's structure and ground state.", "In r²SCAN, a gap as narrow as this crystal's is often half the real one, or less."]}, "run_times": {"this_property": ["r²SCAN single point with electric field gradients (12 atoms, 147 k-points): 54 s on 4 vCPUs (Intel Xeon).", "r²SCAN single point (12 atoms, 147 k-points): 73 s on 4 vCPUs (Intel Xeon).", "Together these used 8.5 vCPU-minutes."]}}